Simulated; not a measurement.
{"formula": "YSc2Ag2", "space_group": "Cmcm", "property": "optical response and colour of a metal", "method": {"name": "r²SCAN", "program": "dft", "known_error": "In our tests on 21 metals, its reflectance near 633 nm missed the measured one by 4 percentage points in the median, but by 19 to 28 in copper, TiN and AuAl₂, and in an earlier test by 38 in VN."}, "notes": ["The spectrum is that of independent particles, without local fields or spin–orbit coupling. The free electrons' damping isn't calculated, but taken as 0.1 eV. The transitions between bands are smeared by 0.1 eV, and their lifetimes, which would smooth peaks and dips, are left out.", "A reflectance is a flat surface's at normal incidence, and the colour is that of its mirror reflection in daylight. They and ε are means over polarisations. The film is free-standing and has that mean ε, and the sunlight is AM1.5G. The sphere is far smaller than the wavelength, and a value for a range is a mean over photon energy.", "r²SCAN puts the filled d bands of Ag too high, so any transitions from them begin too low, in a true metal by some tenths of an eV.", "The lowest plasmon is taken as the first energy at which ε₁ rises through zero with an ε₂ under 2, or under 5 if that zero is sharp. The strongest peak of energy loss can lie far higher. Over 8 eV ε₁ often grazes zero, so the plasmon can be many eV wide, and another zero could have counted. Its energy hasn't been tested against measurement."], "structure": {"cell": {"a": 3.481, "b": 25.688, "c": 5.036}, "sites": [["Y", "4c", 0, 0.1448, 0.25], ["Sc", "4c", 0, 0.7659, 0.25], ["Sc", "4c", 0, 0.9529, 0.25], ["Ag", "4c", 0, 0.3581, 0.25], ["Ag", "4c", 0, 0.5427, 0.25]], "relaxed_in": "r²SCAN", "starting_structure": "a calculated one from the Alexandria database"}, "values": {"unscreened_plasma_energy_of_free_electrons_eV": 3.39, "least_unscreened_plasma_energy_over_polarisations_eV": 2.63, "polarisation_of_plasmon_and_onset": "along a", "lowest_plasmon_eV": 11.48, "interband_onset_eV": null, "reflectance_percent": {"450 nm": 44, "550 nm": 45, "633 nm": 50, "650 nm": 51}, "permittivity_at_633_nm": {"ε1": -2.9, "ε2": 10}, "interband_ε2": {"0.5 eV": 73, "0.75 eV": 47, "1 eV": 23, "1.25 eV": 15, "1.5 eV": 13, "2 eV": 10, "3 eV": 7.5, "5 eV": 4.8}, "plasmonic_quality_−ε1/ε2_at_633_nm": 0.28, "colour_CIELAB": {"L*": 74, "a*": 2, "b*": 3, "C*": 3}, "sunlight_absorbed_by_an_opaque_piece_percent": 42, "daylight_through_a_10_nm_film_percent": 40, "width_of_hyperbolic_range_eV": 0.0, "absorption_of_a_small_sphere_in_water_um2_per_um3": {"400 to 700 nm": 27, "700 to 1350 nm": 8.2}, "mean_interband_ε2_from_800_to_2500_nm": 31}, "ground_state": {"method": "r²SCAN", "program": "dft", "energy_above_hull_meV_per_atom": 47, "magnetic_order": "none"}, "notes_on_the_results": {"notes": ["The free electrons' plasma energy is 3.39 eV (3.9 along a, 2.6 along b and 3.6 along c). The plasmon is given for light polarised along a, where the crystal conducts best. That polarisation's ε₁ first rises through zero at 3.39 eV, but with an ε₂ of 6.3 that is too damped to count as a plasmon. The lowest zero that is sharp, or has little loss, is the plasmon at 11.48 eV.", "Up to 8 eV, the mean ε₂ of the transitions between bands has a local peak of 8.0 at 6.2 eV. For light polarised along a, the ε₂ of the transitions between bands is already over 1 at 0.3 eV, the lowest energy that is looked at, so no onset is given. A clear window, in which it stays under 1 just above the plasmon, is looked for only where the plasmon lies under 5 eV.", "At 633 nm, by axis, ε is −3.6 + 9.6i along a, −0.34 + 11i along b and −4.7 + 11i along c. Depending on the polarisation, it reflects 51% along a, 44% along b and 54% along c, a contrast of 11 points by the unrounded values.", "The absorption of a small sphere of it in water has no strong, clear peak between 0.5 and 5 eV, but rises to 58 μm² per μm³ by 5 eV. The sphere's plasmon needs ε₁ near −3.5 and a small ε₂.", "From 3.34 eV to 4.18 eV, ε₁ is negative for one polarisation and positive for another, and that is the widest of several such stretches. But to count as hyperbolic it has to be larger in size than ε₂ in both, and no such range is 0.05 eV wide. Within that stretch it comes nearest at 3.83 eV, where ε is 1.1 + 6.3i along a, −1.0 + 6.2i along b and −0.09 + 5.5i along c."]}, "run_times": {"this_property": ["r²SCAN single point with independent-particle optics (10 atoms, 405 k-points, 168 bands, k·p interpolation between the k-points): 1.8 min on 4 vCPUs (AMD EPYC)."]}}